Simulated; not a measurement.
{"formula": "Ca4AgSn3", "space_group": "P4/mmm", "property": "optical response and colour of a metal", "method": {"name": "r²SCAN", "program": "dft", "known_error": "In our tests on 21 metals, its reflectance near 633 nm missed the measured one by 4 percentage points in the median, but by 19 to 28 in copper, TiN and AuAl₂, and in an earlier test by 38 in VN."}, "notes": ["The spectrum is that of independent particles, without local fields or spin–orbit coupling. The free electrons' damping isn't calculated, but taken as 0.1 eV. The transitions between bands are smeared by 0.1 eV, and their lifetimes, which would smooth peaks and dips, are left out.", "A reflectance is a flat surface's at normal incidence, and the colour is that of its mirror reflection in daylight. They and ε are means over polarisations. The film is free-standing and has that mean ε, and the sunlight is AM1.5G. The sphere is far smaller than the wavelength, and a value for a range is a mean over photon energy.", "The lowest plasmon is taken as the first energy at which ε₁ rises through zero with an ε₂ under 2, or under 5 if that zero is sharp. The strongest peak of energy loss can lie far higher. Over 8 eV ε₁ often grazes zero, so the plasmon can be many eV wide, and another zero could have counted. Its energy hasn't been tested against measurement."], "values": {"unscreened_plasma_energy_of_free_electrons_eV": 4.33, "polarisation_of_plasmon_and_onset": "none, as they are those of the mean ε", "lowest_plasmon_eV": 11.74, "interband_onset_eV": null, "reflectance_percent": {"450 nm": 54, "550 nm": 57, "633 nm": 59, "650 nm": 59}, "permittivity_at_633_nm": {"ε1": -6.2, "ε2": 15}, "interband_ε2": {"0.5 eV": 79, "0.75 eV": 42, "1 eV": 19, "1.25 eV": 12, "1.5 eV": 17, "2 eV": 14, "3 eV": 8.1, "5 eV": 4.7}, "plasmonic_quality_−ε1/ε2_at_633_nm": 0.42, "colour_CIELAB": {"L*": 80, "a*": 1, "b*": 3, "C*": 3}, "sunlight_absorbed_by_an_opaque_piece_percent": 36, "daylight_through_a_10_nm_film_percent": 33, "width_of_hyperbolic_range_eV": 0.0, "absorption_of_a_small_sphere_in_water_um2_per_um3": {"400 to 700 nm": 25, "700 to 1350 nm": 7.0}, "mean_interband_ε2_from_800_to_2500_nm": 30}, "structure": {"cell": {"a": 5.336, "c": 7.685}, "sites": [["Ca", "4i", 0, 0.5, 0.2444], ["Ag", "1a", 0, 0, 0], ["Sn", "1b", 0, 0, 0.5], ["Sn", "1c", 0.5, 0.5, 0], ["Sn", "1d", 0.5, 0.5, 0.5]], "relaxed_in": "r²SCAN", "starting_structure": "a calculated one from the Alexandria database"}, "ground_state": {"method": "r²SCAN", "program": "dft", "energy_above_hull_meV_per_atom": 74, "magnetic_order": "none"}, "notes_on_the_results": {"notes": ["The free electrons' plasma energy is 4.33 eV (4.3 across c and 4.4 along c). With the transitions between bands, the lowest plasmon lies at 11.74 eV, where the mean ε₁ rises through zero and ε₂, with the free electrons' part, is 0.33.", "Up to 8 eV, the mean ε₂ of the transitions between bands has local peaks of 17 at 1.6 eV and 5.8 at 5.4 eV. It is already over 1 at 0.3 eV, the lowest energy that is looked at, so no onset is given. A clear window, in which it stays under 1 just above the plasmon, is looked for only where the plasmon lies under 5 eV.", "At 633 nm, depending on the polarisation, it reflects 58% across c and 60% along c, a contrast of 2 points.", "The absorption of a small sphere of it in water has no strong, clear peak between 0.5 and 5 eV, but rises to 84 μm² per μm³ by 5 eV. The sphere's plasmon needs ε₁ near −3.5 and a small ε₂.", "From 4.83 eV to 5.17 eV, ε₁ is negative for one polarisation and positive for another, and that is the widest of several such stretches. But to count as hyperbolic it has to be larger in size than ε₂ in both, and no such range is 0.05 eV wide. Within that stretch it comes nearest at 5.00 eV, where ε is −1.2 + 4.5i across c and 0.57 + 5.2i along c."]}, "run_times": {"this_property": ["r²SCAN single point with independent-particle optics (8 atoms, 256 k-points, 133 bands, k·p interpolation between the k-points): 89 s on 4 vCPUs (AMD EPYC)."]}}